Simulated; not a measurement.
{"material": "amorphous Y₀.₈Zr₀.₂O₁.₁₆N₀.₂₉ on 4H-SiC", "family": "amorphous insulators on GaN and silicon carbide", "design": {"channel": "4H-SiC", "host": "Y", "guest": "Zr", "share": 0.2, "nitrogen": 0.2}, "what": "one cell of amorphous Y₀.₈Zr₀.₂O₁.₁₆N₀.₂₉", "formula": "Y32Zr8N12O46", "method": "Quenched from the melt with the learned potential PET-MAD, which also gave the vibrations, and relaxed with its cell in r²SCAN (our DFT code). The gap with vibrations is from one snapshot, so its difference from the gap at rest is noisy. A gap is at Γ. It passes over one filled level for every 20 anions, and up to as many empty ones that are spread over fewer than ten atoms. The optical permittivity is from r²SCAN in VASP.", "check_against_measurements": {"summary": "Barriers for holes were compared with 18 photoemission values from three groups, mostly of simple oxides on GaN. A change of insulator within one group's values was 0.63 eV off, against 1.03 eV for predicting no change, but among the metal oxides alone it was hardly better than predicting no change. Barriers for electrons failed the same check (1.6 eV off, no better than no change), and oxynitrides, the interface's own dipole and the other properties are unchecked.", "properties": {"barrier for holes": {"bar": "missed, with an error in a change of 0.63 eV, where 0.5 was allowed and predicting no change gives 1.03", "least_change_taken_as_resolved": "0.65 eV"}}, "failed": {"barrier for electrons": "an error in a change of 1.63 eV, against a bar of 0.50 and 1.60 for predicting no change"}}, "known_limit": "Against 12 measured cases on GaN and SiC, ten of this method's conduction edges were within about 0.8 eV, as often high as low. MgO's was about 3 eV too low, and that of an oxide of Al and Ti 1.5 eV too high. So a change in the barrier for electrons between insulators was no better than predicting none.", "caveats": ["By our own rule, a cell is partly crystallised if its cations' strongest Bragg peak is over half a perfect crystal's. Glassy ones have 0.15 to 0.4 of it, and some lie between.", "The hybrid's gaps of these glasses can miss those of real films by about 2 eV either way. Silica's is 9.9 eV against a measured 8.9 (Afanas'ev and Stesmans, 2000), and MgO's barriers on GaN are 2.3 eV for holes and 0.1 for electrons, against a measured 1.2 and 2.8 (Supardan and colleagues, 2019)."], "quench_ps": 13.8, "partly_crystallised": false, "density_g_cm3": 5.045, "optical_permittivity_zz": 4.534, "gap_ev": {"r2scan": 2.92, "hse06": 3.621, "dielectric_dependent_pbe0": 4.131, "dielectric_dependent_pbe0_with_vibrations": 3.939}, "cations": {"Y": {"anions_around": 6.0, "median_bond_angstrom": 2.319}, "Zr": {"anions_around": 5.25, "median_bond_angstrom": 2.099}}, "largest_force_left_ev_angstrom": 0.041, "structure_from_learned_potential": {"lattice_angstrom": [[11.435, 0.0, 0.0], [0.0, 11.435, 0.0], [0.0, 0.0, 11.435]], "sites_fractional": [["O", 0.2836, 0.1933, 0.8735], ["O", 0.928, 0.6446, 0.6192], ["O", 0.0075, 0.7577, 0.974], ["N", 0.4319, 0.8614, 0.2685], ["Y", 0.4052, 0.7834, 0.032], ["Zr", 0.1196, 0.5998, 0.9998], ["O", 0.6827, 0.3418, 0.1522], ["Y", 0.3987, 0.5141, 0.21], ["Y", 0.7461, 0.4364, 0.7588], ["O", 0.7789, 0.5785, 0.1223], ["O", 0.2336, 0.9889, 0.4121], ["Y", 0.0915, 0.3126, 0.2754], ["O", 0.7132, 0.5278, 0.5873], ["O", 0.2239, 0.2355, 0.6376], ["O", 0.1417, 0.5111, 0.6029], ["Y", 0.8989, 0.7063, 0.8188], ["Zr", 0.2635, 0.4709, 0.486], ["O", 0.3113, 0.7029, 0.6258], ["Y", 0.2454, 0.3329, 0.0104], ["Zr", 0.0269, 0.0851, 0.1199], ["N", 0.0821, 0.9339, 0.1874], ["O", 0.9354, 0.3527, 0.672], ["Y", 0.4014, 0.8545, 0.7012], ["N", 0.9926, 0.1484, 0.3134], ["Y", 0.1381, 0.8875, 0.9368], ["Y", 0.5885, 0.3164, 0.9762], ["Y", 0.873, 0.7513, 0.1115], ["O", 0.7871, 0.3082, 0.9224], ["Y", 0.6015, 0.3828, 0.513], ["O", 0.2849, 0.4373, 0.8329], ["O", 0.6911, 0.2843, 0.6523], ["Zr", 0.893, 0.9366, 0.6421], ["Zr", 0.6087, 0.1287, 0.6888], ["Y", 0.8669, 0.2114, 0.5655], ["Y", 0.5319, 0.0148, 0.4023], ["Y", 0.1143, 0.7053, 0.6408], ["Zr", 0.8849, 0.4307, 0.0235], ["N", 0.04, 0.0687, 0.9251], ["Y", 0.8142, 0.2238, 0.2607], ["N", 0.7581, 0.7762, 0.9522], ["O", 0.532, 0.42, 0.3332], ["Y", 0.2838, 0.0041, 0.2146], ["Y", 0.0887, 0.4299, 0.772], ["Y", 0.6528, 0.611, 0.9747], ["Y", 0.0692, 0.6358, 0.3215], ["O", 0.4037, 0.1213, 0.3117], ["O", 0.7221, 0.8509, 0.2028], ["O", 0.2506, 0.7157, 0.9508], ["O", 0.2692, 0.3261, 0.3858], ["O", 0.7088, 0.0283, 0.9111], ["O", 0.4254, 0.3587, 0.0955], ["N", 0.496, 0.1636, 0.5497], ["N", 0.7898, 0.3424, 0.4247], ["O", 0.8723, 0.8811, 0.4791], ["O", 0.0184, 0.6211, 0.1453], ["Y", 0.9278, 0.4786, 0.5147], ["Y", 0.376, 0.2965, 0.7348], ["O", 0.1208, 0.7728, 0.4495], ["O", 0.5398, 0.9076, 0.9963], ["Y", 0.3046, 0.1614, 0.4764], ["O", 0.5249, 0.9837, 0.7628], ["N", 0.0586, 0.4184, 0.968], ["O", 0.3025, 0.9507, 0.0331], ["O", 0.1783, 0.194, 0.1411], ["Zr", 0.5804, 0.7568, 0.2478], ["Zr", 0.6561, 0.8708, 0.8497], ["O", 0.015, 0.0646, 0.5862], ["O", 0.6526, 0.1079, 0.2818], ["O", 0.5239, 0.2093, 0.8237], ["O", 0.2348, 0.5093, 0.1124], ["O", 0.8466, 0.1069, 0.0943], ["O", 0.4076, 0.446, 0.599], ["O", 0.5278, 0.1445, 0.0637], ["N", 0.5659, 0.4722, 0.8499], ["O", 0.2631, 0.9537, 0.7841], ["O", 0.4572, 0.8859, 0.5247], ["Y", 0.5185, 0.2513, 0.2308], ["Y", 0.0404, 0.9679, 0.3924], ["O", 0.0246, 0.858, 0.739], ["N", 0.8322, 0.5423, 0.8924], ["O", 0.6378, 0.6585, 0.3772], ["N", 0.7877, 0.074, 0.6851], ["Y", 0.145, 0.0964, 0.7526], ["O", 0.925, 0.3702, 0.1931], ["Y", 0.4254, 0.0605, 0.9226], ["Y", 0.7705, 0.7056, 0.517], ["Y", 0.3181, 0.7956, 0.4293], ["Y", 0.4158, 0.5681, 0.7696], ["N", 0.5153, 0.6447, 0.1255], ["O", 0.5019, 0.7389, 0.8339], ["O", 0.761, 0.8131, 0.7004], ["O", 0.0839, 0.465, 0.3943], ["Y", 0.857, 0.1325, 0.8911], ["O", 0.8807, 0.6098, 0.3777], ["O", 0.0828, 0.6117, 0.8129], ["Y", 0.6701, 0.0124, 0.1022], ["Y", 0.73, 0.4941, 0.284], ["O", 0.2934, 0.5996, 0.3682]]}, "structure_after_r2scan": {"lattice_angstrom": [[10.971, 0.035, -0.058], [0.035, 11.701, 0.138], [-0.058, 0.138, 11.487]], "sites_fractional": [["O", 0.2927, 0.2178, 0.8702], ["O", 0.9185, 0.6609, 0.6156], ["O", 0.0104, 0.762, 0.9705], ["N", 0.4199, 0.8392, 0.2601], ["Y", 0.4087, 0.7787, 0.0373], ["Zr", 0.1245, 0.608, 0.9957], ["O", 0.681, 0.3286, 0.1568], ["Y", 0.3994, 0.5068, 0.2194], ["Y", 0.7281, 0.4193, 0.7588], ["O", 0.7932, 0.5634, 0.1105], ["O", 0.2584, 0.961, 0.4602], ["Y", 0.0945, 0.3049, 0.2799], ["O", 0.7201, 0.5398, 0.6018], ["O", 0.2416, 0.2803, 0.6163], ["O", 0.1294, 0.5259, 0.5988], ["Y", 0.8922, 0.7039, 0.8144], ["Zr", 0.2502, 0.4388, 0.4997], ["O", 0.3151, 0.7393, 0.6373], ["Y", 0.2458, 0.3457, 0.0069], ["Zr", 0.0365, 0.0841, 0.1008], ["N", 0.0851, 0.9514, 0.2058], ["O", 0.9349, 0.3485, 0.6714], ["Y", 0.398, 0.9178, 0.6413], ["N", 0.998, 0.1583, 0.3601], ["Y", 0.1395, 0.8864, 0.9008], ["Y", 0.5822, 0.3061, 0.9879], ["Y", 0.8726, 0.7427, 0.1111], ["O", 0.7825, 0.3034, 0.9224], ["Y", 0.587, 0.4424, 0.5048], ["O", 0.2744, 0.4544, 0.8313], ["O", 0.5929, 0.3068, 0.6399], ["Zr", 0.8907, 0.9501, 0.6492], ["Zr", 0.601, 0.1325, 0.6787], ["Y", 0.9022, 0.2141, 0.5435], ["Y", 0.5351, 0.992, 0.3936], ["Y", 0.1088, 0.7141, 0.6299], ["Zr", 0.8821, 0.4273, 0.0185], ["N", 0.0429, 0.0681, 0.9142], ["Y", 0.8156, 0.2182, 0.2671], ["N", 0.7563, 0.7583, 0.9536], ["O", 0.5347, 0.4093, 0.3273], ["Y", 0.2886, 0.9829, 0.2071], ["Y", 0.0773, 0.4484, 0.7726], ["Y", 0.6446, 0.5992, 0.9687], ["Y", 0.0754, 0.6197, 0.3283], ["O", 0.3926, 0.1037, 0.3111], ["O", 0.7192, 0.8416, 0.2111], ["O", 0.2643, 0.7132, 0.9271], ["O", 0.2846, 0.3186, 0.3737], ["O", 0.7312, 0.0051, 0.9212], ["O", 0.4212, 0.3529, 0.1058], ["N", 0.4761, 0.0877, 0.5511], ["N", 0.7915, 0.3503, 0.4288], ["O", 0.8761, 0.8943, 0.4903], ["O", 0.0386, 0.6372, 0.1503], ["Y", 0.9144, 0.4878, 0.5232], ["Y", 0.4095, 0.3369, 0.7456], ["O", 0.1248, 0.7639, 0.4384], ["O", 0.5361, 0.9124, 0.0012], ["Y", 0.2982, 0.1505, 0.4743], ["O", 0.5284, 0.981, 0.7641], ["N", 0.0589, 0.4325, 0.9695], ["O", 0.2914, 0.9433, 0.0238], ["O", 0.1673, 0.2044, 0.1291], ["Zr", 0.5801, 0.7406, 0.2619], ["Zr", 0.6478, 0.8604, 0.8597], ["O", 0.0344, 0.0672, 0.6043], ["O", 0.6548, 0.0997, 0.285], ["O", 0.5365, 0.1984, 0.831], ["O", 0.2498, 0.5232, 0.0983], ["O", 0.8535, 0.1125, 0.0997], ["O", 0.4031, 0.4778, 0.5977], ["O", 0.5213, 0.1369, 0.0708], ["N", 0.5445, 0.4591, 0.8535], ["O", 0.2698, 0.9881, 0.7734], ["O", 0.5205, 0.8326, 0.498], ["Y", 0.5076, 0.2422, 0.2407], ["Y", 0.0512, 0.9628, 0.4024], ["O", 0.023, 0.855, 0.7354], ["N", 0.8282, 0.5308, 0.8747], ["O", 0.6262, 0.6239, 0.3869], ["N", 0.7886, 0.1024, 0.6752], ["Y", 0.1555, 0.1337, 0.7559], ["O", 0.9246, 0.3634, 0.191], ["Y", 0.4207, 0.0595, 0.9166], ["Y", 0.7553, 0.7176, 0.5228], ["Y", 0.3306, 0.7617, 0.4332], ["Y", 0.3826, 0.608, 0.7826], ["N", 0.5258, 0.6378, 0.1351], ["O", 0.5136, 0.7255, 0.8659], ["O", 0.7571, 0.8292, 0.7058], ["O", 0.0769, 0.445, 0.4025], ["Y", 0.8502, 0.1343, 0.8814], ["O", 0.8774, 0.6118, 0.3757], ["O", 0.0836, 0.6246, 0.8079], ["Y", 0.6722, 0.0079, 0.107], ["Y", 0.7391, 0.48, 0.2756], ["O", 0.2904, 0.5796, 0.3765]]}, "run_times": ["r²SCAN and HSE06 on the channel's crystal in our DFT code (8 atoms): 8 s on 16 vCPUs (Intel Xeon).", "melt, quench and vibrations of the glass with PET-MAD, 6 runs (98 atoms): 1,208 to 3,097 s each on 4 vCPUs (AMD EPYC).", "r²SCAN relaxation of the glass in our DFT code, 6 runs (98 atoms): 235 to 694 s each on 16 vCPUs (Intel Xeon).", "levels of the glass in our DFT code, once with HSE06 and twice with dielectric-dependent PBE0, 6 runs (98 atoms): 285 to 454 s each on 16 vCPUs (AMD EPYC, Intel Xeon).", "melt and quench of the insulator on the channel with PET-MAD, 10 runs (277 atoms): 900 to 1,096 s each on 16 vCPUs (AMD EPYC, Intel Xeon).", "r²SCAN relaxation of the stack in our DFT code, 10 runs (373 atoms): 287 to 965 s each on 16 vCPUs (Intel Xeon)."]}